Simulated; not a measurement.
{"formula": "CaNiGa2", "space_group": "Cmcm", "property": "surface energy and work function", "of": {"face": "(0 0 1)", "termination": "Ga, with CaNi at 1.33 Å beneath it as cut"}, "method": {"name": "r²SCAN on a slab", "program": "dft", "known_error": "In our r²SCAN tests, work functions were 0.2 eV too low on average and up to 0.7 (37 faces of 16 crystals), and five elements' mean surface energies within 21% of measurement; compounds' are untested."}, "notes": ["The slab has no spin, so any moment that Ni would take up at the face is left out.", "The surface stress is rough: in our test on one face of a metal, it went from 0.8 to 1.9 N/m with the mesh and the thickness.", "The cut breaks 19.2 Ca–Ga (3.14 Å), 9.6 Ga–Ga (2.78 Å), 9.6 Ni–Ga (2.44 Å) and 4.8 Ca–Ca (3.63 Å) bonds per nm², for the two new faces together.", "The slab is bare and stoichiometric. A learned potential (PET-OMat) chose its cut and starting positions, from which r²SCAN relaxed it. A reconstruction may have been missed, and no other thickness was tried."], "structure": {"cell": {"a": 4.012, "b": 10.402, "c": 6.889}, "sites": [["Ca", "4c", 0, 0.055, 0.25], ["Ni", "4c", 0, 0.7815, 0.25], ["Ga", "8f", 0, 0.3345, 0.0574]], "relaxed_in": "r²SCAN", "starting_structure": "a measured one from the Crystallography Open Database", "slab": {"atoms": 16, "thickness_A": 13.8, "surface_cell": {"a": 4.01, "b": 5.57, "gamma": 68.9}}}, "values": {"surface_energy_J_per_m2": 1.25, "work_function_eV": 4.17, "tensile_surface_stress_averaged_over_directions_N_per_m": 0.3, "outer_atoms_move_out_from_slab_middle_A": {"Ga": -0.15}}, "ground_state": {"method": "r²SCAN", "program": "dft", "energy_above_hull_meV_per_atom": 5, "magnetic_order": "none"}, "run_times": {"this_property": ["The learned potential PET-OMat, first guess at the structure, which DFT may not use (8 atoms): 10 s on 4 vCPUs (AMD EPYC).", "The learned potential PET-OMat, screening and relaxations of candidate slabs, 3 runs (at most 112 atoms): from 28 s (1 face) to 3.4 min (13 faces) on 16 vCPUs, summing to 4.7 min.", "r²SCAN relaxation in a fixed cell, 3 runs (cell with vacuum): from 27 s (16 atoms, 81 k-points, 5 steps) to 1.9 min (48 atoms, 24 k-points, 7 steps) on 16 vCPUs (AMD EPYC), summing to 2.9 min.", "r²SCAN single point, 6 runs: from 16 s (8 atoms, 1,960 k-points) to 73 s (48 atoms, 48 k-points, cell with vacuum) on 16 vCPUs (AMD EPYC), summing to 4.0 min.", "Together these used 3.1 vCPU-hours.", "These runs were for 3 cuts of its faces together."]}}